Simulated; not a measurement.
{"material": "amorphous Si₃₄Ge₂₆Te₄₀", "family": "selector and phase-change alloys", "design": {"base": "Ge", "second": "Si", "second_percent": 34, "third": "Te", "third_percent": 40, "fourth": null, "fourth_percent": 0}, "nominal_atomic_percent": {"Ge": 26.0, "Si": 34.0, "Te": 40.0}, "method": "One cell of this glass, which learned potentials quenched from the melt and DFT then relaxed. One cell's values scatter about the glass's. The melts were cooled under a load, which was chosen to bring six trial glasses near their measured densities. So fast a quench leaves more disorder than a real glass has, and the composition may really crystallise or unmix. The cells were relaxed in r²SCAN+rVV10 at one k-point, without spin, first by VASP and then more tightly by our DFT code, which moved this cell's atoms by up to 0.27 Å. The density, the neighbours, the spectrum and HSE06's levels are our DFT code's, of the cells as it left them. The moduli, the formation energy and any dielectric constant are VASP's, of the cells as VASP had left them. A cell counts as relaxed if no force is over 0.15 eV/Å. A learned potential proposes how the ions follow a strain or a field, and directions in which it slides are pinned. That can leave one cell's modulus a fifth too high. The moduli are Voigt's averages, an upper bound. Neighbours are counted within 0.4 Å of the sum of their covalent radii but not across four-membered rings, and their means are over the atoms. The mean bond length averages each kind of bond's median. The formation energy is from the elements' crystals and molecules, whose runs had their own cutoff and k-meshes, with no correction. The electrons' responses are plain r²SCAN's. The spectrum is our DFT code's, of independent electrons on a 2×2×2 mesh, with the empty bands raised by HSE06's shift. Tauc's line is fitted where α is 100,000 to 400,000 per cm. The index is at 1550 nm, from that spectrum alone. The index leaves out the defects' absorption, below the Tauc gap or under 0.25 eV in r²SCAN. From that cut up to the foot of the range of Tauc's fit, or to 0.2 eV above the cut if that is higher, ε₂ is capped by a curve of Tauc's form, (1 − cut/E)², which is scaled to meet the spectrum there, so that ε₂ falls to zero with no step. That shape is a choice. The cut, and the share of ε₂ that the cap keeps, are the whole glass's. A nearly gapless cell's index can be a fifth from the others'. In plain r²SCAN this cell's gap is 0.45 eV at Γ, but 0.14 eV on the spectrum's mesh, so a gap at Γ overstates its band gap.", "check_against_measurements": {"summary": "Against measurements on chalcogenide films and glasses, this method's mean error, and its root-mean-square error in a change, were: density 3% low and 4% (32 cases, and 1 with no value); Young's modulus 14% low and 20% (32 cases); index 7% high and 11% (18 cases); dielectric constant κ 4% high and 24% (8 cases, and 2 with no value); Tauc gap 22% low and 29% (27 cases). Over amorphous materials of all sorts, they were 1% high and 2% for 50 bond lengths, and 1% high and 13% for 53 coordination numbers. Between like materials the Tauc gap did no better than predicting no change. There were too few cases to judge dielectric constant κ. No formation energy or thermal conductivity was compared. The check didn't have the cap on the spectrum, or our DFT code's relaxation, spectra and levels, so the errors with those are untested.", "properties": {"density": {"bar": "met", "least_change_taken_as_resolved": "10%"}, "Young's modulus": {"bar": "missed, with an error in a change of 20%, against a bar of 13% and 44% for predicting no change", "least_change_taken_as_resolved": "22%"}, "refractive index": {"bar": "missed, with an error in a change of 11%, against a bar of 3.5% and 22% for predicting no change", "least_change_taken_as_resolved": "13%"}, "mean bond length": {"bar": "missed, with an error in a change of 2.7% among films, against a bar of 2% and 22% for predicting no change", "least_change_taken_as_resolved": "4%"}, "mean coordination number": {"bar": "missed, with an error in a change of 13% (15% among films), against a bar of 10% and 69% for predicting no change", "least_change_taken_as_resolved": "17%"}}, "failed": {"Tauc gap, between like materials": "an error in a change of 29%, against a bar of 9% and 24% for predicting no change"}}, "atoms_in_the_cell": {"Ge": 26, "Si": 34, "Te": 40}, "density_g_per_cm3": 4.684, "youngs_modulus_gpa": null, "mean_coordination": 3.22, "mean_bond_length_angstrom": 2.524, "formation_energy_ev_per_atom": 0.092, "refractive_index": 4.096, "tauc_gap_ev": 0.644, "bulk_modulus_gpa": null, "shear_modulus_gpa": null, "hse06_gap_between_levels_at_gamma_ev": 0.683, "failures": ["It gave no response to a field. As VASP had left it, its gap in r²SCAN is under 0.25 eV, which is too narrow for a finite field."], "structure_from_the_learned_potential": {"cubic_cell_side_angstrom": 14.112, "positions_angstrom": {"Ge": [[11.513, 1.837, 6.034], [13.501, 12.833, 4.461], [1.498, 12.033, 3.112], [10.781, 1.314, 9.991], [10.696, 10.032, 0.034], [1.111, 8.156, 10.992], [9.687, 8.842, 12.167], [7.359, 10.436, 7.113], [0.118, 9.832, 0.419], [2.512, 10.676, 13.758], [2.115, 6.721, 1.227], [5.579, 7.084, 12.295], [14.097, 3.306, 11.104], [6.826, 0.285, 7.924], [7.621, 12.001, 5.101], [6.965, 3.89, 3.974], [6.481, 3.668, 12.058], [6.901, 0.42, 2.02], [5.876, 9.136, 5.665], [6.724, 10.116, 0.708], [5.308, 5.747, 4.003], [10.444, 10.013, 10.011], [9.632, 6.31, 12.234], [10.075, 0.577, 4.533], [6.145, 6.31, 0.5], [3.436, 5.482, 9.468]], "Si": [[4.708, 13.574, 1.63], [3.955, 8.141, 6.706], [1.497, 8.33, 4.113], [10.825, 2.878, 13.253], [7.014, 13.659, 12.2], [9.248, 4.768, 4.226], [4.258, 5.692, 1.829], [11.314, 13.006, 3.371], [10.275, 0.541, 13.741], [12.72, 3.445, 0.397], [13.123, 12.001, 0.102], [7.192, 8.018, 1.847], [8.531, 1.63, 9.231], [0.065, 0.311, 8.491], [6.817, 7.569, 4.154], [12.623, 1.659, 1.843], [7.198, 4.193, 0.17], [11.862, 0.594, 8.04], [12.944, 11.636, 6.498], [8.755, 11.433, 0.792], [9.459, 4.631, 14.03], [10.154, 5.424, 2.046], [10.521, 3.985, 6.125], [8.187, 13.688, 0.173], [11.647, 3.252, 11.081], [6.87, 1.574, 10.926], [4.721, 11.478, 0.497], [3.667, 6.004, 5.725], [6.437, 2.793, 1.898], [7.736, 0.148, 4.295], [10.709, 13.672, 11.642], [4.926, 12.627, 12.561], [13.634, 1.068, 5.178], [11.796, 13.66, 1.163]], "Te": [[8.719, 12.401, 10.725], [1.363, 5.862, 4.683], [3.958, 4.33, 11.78], [0.797, 5.564, 9.743], [13.488, 9.151, 2.975], [12.262, 9.186, 6.299], [11.329, 5.627, 10.326], [8.614, 8.737, 8.585], [12.568, 11.942, 11.74], [0.548, 11.965, 8.348], [2.994, 7.96, 13.04], [7.005, 9.452, 12.246], [1.174, 13.223, 0.645], [4.198, 0.753, 13.533], [8.906, 6.992, 5.414], [6.253, 1.746, 5.544], [1.994, 9.632, 6.204], [13.223, 8.052, 12.817], [7.515, 5.7, 10.732], [0.452, 2.297, 3.234], [1.005, 0.951, 10.743], [4.197, 4.18, 7.374], [5.744, 11.986, 8.421], [4.278, 7.964, 9.232], [12.609, 8.716, 9.022], [9.753, 8.005, 1.813], [9.511, 11.141, 3.335], [8.553, 3.787, 7.904], [3.099, 11.52, 11.218], [1.313, 1.695, 6.828], [12.243, 5.54, 6.703], [0.89, 3.63, 13.511], [10.761, 12.501, 7.465], [3.387, 8.747, 2.53], [12.647, 5.496, 1.877], [3.265, 14.068, 3.615], [4.87, 1.269, 9.441], [10.213, 2.307, 2.558], [3.935, 3.18, 1.77], [5.316, 11.207, 4.228]]}}, "structure_relaxed_by_dft": {"cubic_cell_side_angstrom": 14.124, "positions_angstrom": {"Ge": [[11.494, 1.818, 6.043], [13.517, 12.866, 4.472], [1.514, 12.029, 3.198], [10.73, 1.301, 9.963], [10.69, 9.966, 0.103], [0.93, 8.298, 10.549], [9.694, 8.827, 12.222], [7.331, 10.368, 7.231], [0.061, 9.815, 0.237], [2.502, 10.787, 13.823], [2.259, 6.751, 1.108], [5.742, 7.256, 12.689], [14.008, 3.377, 10.964], [6.763, 0.033, 7.872], [7.62, 12.131, 5.279], [7.028, 3.88, 3.968], [6.38, 3.636, 12.072], [6.932, 0.396, 2.02], [5.932, 9.113, 5.674], [6.737, 10.16, 0.867], [5.347, 5.706, 4.05], [10.431, 10.104, 10.116], [9.498, 6.318, 12.239], [10.1, 0.605, 4.482], [6.265, 6.245, 0.711], [3.42, 5.512, 9.503]], "Si": [[4.72, 13.593, 1.689], [3.98, 8.137, 6.659], [1.586, 8.346, 4.027], [10.795, 2.921, 13.208], [7.031, 13.674, 12.204], [9.286, 4.785, 4.258], [4.293, 5.638, 1.888], [11.345, 13.027, 3.352], [10.281, 0.569, 13.723], [12.719, 3.446, 0.307], [13.103, 12.024, 0.051], [7.271, 8.038, 1.953], [8.475, 1.538, 9.162], [0.057, 0.323, 8.474], [6.857, 7.523, 4.215], [12.655, 1.678, 1.781], [7.189, 4.115, 0.17], [11.862, 0.577, 8.044], [12.993, 11.65, 6.508], [8.794, 11.448, 0.914], [9.414, 4.633, 14.042], [10.164, 5.428, 2.052], [10.466, 3.943, 6.206], [8.214, 13.686, 0.164], [11.551, 3.295, 11.007], [6.9, 1.573, 10.904], [4.754, 11.526, 0.519], [3.671, 5.971, 5.734], [6.46, 2.763, 1.925], [7.762, 0.191, 4.291], [10.683, 13.677, 11.629], [4.923, 12.671, 12.579], [13.628, 1.093, 5.155], [11.802, 13.682, 1.138]], "Te": [[8.683, 12.369, 10.703], [1.398, 5.878, 4.596], [3.843, 4.13, 11.706], [0.756, 5.635, 9.543], [13.573, 9.128, 2.832], [12.455, 9.165, 6.316], [11.091, 5.659, 10.243], [8.745, 8.729, 8.613], [12.626, 12.039, 11.689], [0.611, 12.009, 8.331], [3.164, 7.856, 12.856], [7.032, 9.55, 12.368], [1.206, 13.143, 0.639], [4.19, 0.762, 13.591], [8.94, 6.976, 5.491], [6.304, 1.819, 5.529], [2.05, 9.658, 6.138], [13.248, 8.01, 12.619], [7.176, 5.872, 10.824], [0.423, 2.348, 3.202], [0.919, 0.999, 10.739], [4.212, 4.192, 7.416], [5.687, 11.704, 8.67], [4.247, 8.046, 9.16], [12.665, 8.735, 9.114], [9.846, 8.027, 1.954], [9.535, 11.176, 3.462], [8.508, 3.826, 8.017], [3.026, 11.6, 11.283], [1.313, 1.693, 6.787], [12.275, 5.401, 6.904], [0.823, 3.78, 13.371], [10.798, 12.467, 7.486], [3.508, 8.755, 2.499], [12.641, 5.549, 1.715], [3.293, 14.075, 3.69], [4.887, 1.2, 9.45], [10.258, 2.347, 2.509], [3.942, 3.132, 1.869], [5.404, 11.231, 4.287]]}}, "structure_as_vasp_had_left_it": {"cubic_cell_side_angstrom": 14.127, "positions_angstrom": {"Ge": [[11.482, 1.827, 6.051], [13.515, 12.873, 4.48], [1.513, 12.06, 3.195], [10.751, 1.304, 9.992], [10.712, 9.98, 0.058], [1.081, 8.269, 10.757], [9.706, 8.823, 12.184], [7.348, 10.387, 7.175], [0.019, 9.855, 0.329], [2.515, 10.654, 13.842], [2.156, 6.709, 1.221], [5.663, 7.168, 12.474], [14.05, 3.361, 10.999], [6.767, 0.058, 7.873], [7.582, 12.121, 5.223], [7.025, 3.902, 3.91], [6.453, 3.64, 12.039], [6.928, 0.397, 2.0], [5.912, 9.113, 5.658], [6.752, 10.142, 0.801], [5.327, 5.709, 4.01], [10.466, 10.075, 10.078], [9.56, 6.307, 12.201], [10.089, 0.602, 4.492], [6.205, 6.289, 0.586], [3.44, 5.501, 9.504]], "Si": [[4.721, 13.579, 1.658], [3.988, 8.11, 6.686], [1.534, 8.341, 4.102], [10.814, 2.928, 13.218], [7.026, 13.632, 12.204], [9.279, 4.801, 4.224], [4.275, 5.644, 1.843], [11.335, 13.03, 3.357], [10.285, 0.575, 13.731], [12.726, 3.462, 0.329], [13.142, 12.087, 0.087], [7.244, 8.025, 1.895], [8.483, 1.51, 9.224], [0.049, 0.331, 8.489], [6.832, 7.538, 4.168], [12.65, 1.699, 1.805], [7.201, 4.158, 0.143], [11.859, 0.583, 8.055], [12.988, 11.66, 6.518], [8.797, 11.45, 0.867], [9.432, 4.648, 14.03], [10.16, 5.459, 2.03], [10.46, 3.962, 6.182], [8.219, 13.686, 0.152], [11.593, 3.299, 11.022], [6.873, 1.531, 10.933], [4.751, 11.492, 0.513], [3.68, 5.952, 5.736], [6.463, 2.774, 1.868], [7.75, 0.2, 4.283], [10.692, 13.675, 11.65], [4.913, 12.626, 12.575], [13.621, 1.098, 5.166], [11.802, 13.711, 1.158]], "Te": [[8.703, 12.384, 10.679], [1.379, 5.86, 4.647], [3.929, 4.298, 11.795], [0.776, 5.65, 9.618], [13.516, 9.129, 2.92], [12.431, 9.175, 6.343], [11.22, 5.67, 10.232], [8.766, 8.741, 8.554], [12.612, 12.016, 11.736], [0.593, 12.021, 8.354], [3.017, 7.918, 12.989], [7.038, 9.512, 12.323], [1.224, 13.195, 0.659], [4.208, 0.74, 13.554], [8.908, 6.989, 5.462], [6.338, 1.87, 5.53], [2.022, 9.603, 6.24], [13.232, 8.069, 12.673], [7.374, 5.754, 10.689], [0.424, 2.359, 3.221], [0.942, 0.979, 10.757], [4.214, 4.162, 7.424], [5.728, 11.758, 8.637], [4.3, 8.012, 9.187], [12.733, 8.783, 9.142], [9.815, 8.037, 1.908], [9.524, 11.176, 3.418], [8.483, 3.777, 8.047], [2.995, 11.557, 11.301], [1.295, 1.714, 6.805], [12.257, 5.433, 6.876], [0.842, 3.762, 13.412], [10.794, 12.476, 7.502], [3.431, 8.753, 2.54], [12.644, 5.566, 1.739], [3.319, 14.099, 3.672], [4.862, 1.164, 9.475], [10.251, 2.363, 2.531], [3.943, 3.134, 1.795], [5.318, 11.25, 4.314]]}}, "notes_on_the_results": {"why_null": "Values of youngs_modulus_gpa, bulk_modulus_gpa and shear_modulus_gpa that aren't known to be sound are left out."}, "run_times": ["melt and quench on a learned NEP in LAMMPS, and an anneal on PET-MAD-S 1.6, 6 runs (100 atoms): 722 to 752 s each on 4 vCPUs (Intel Xeon).", "r²SCAN+rVV10 relaxation in our DFT code, 6 runs (100 atoms): 51 to 198 s each on 8 vCPUs (AMD EPYC, Intel Xeon).", "r²SCAN optical spectrum and HSE06 levels in our DFT code, 6 runs (100 atoms): 83 to 218 s each on 16 vCPUs (AMD EPYC, Intel Xeon)."]}